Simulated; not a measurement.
{"material": "amorphous Dy₂O₃ on GaN", "family": "amorphous insulators on GaN and silicon carbide", "design": {"channel": "GaN", "host": "Dy", "guest": null, "share": 0.3, "nitrogen": 0}, "what": "one periodic stack of amorphous Dy₂O₃ and GaN(0001), with two interfaces", "formula": "Dy40Ga120H18N120O69", "method": "Quenched from the melt with the learned potential PET-MAD, and partly relaxed in r²SCAN (our DFT code) with the channel's inner planes held. The barriers use this stack's line-up, HSE06 edges for the channel, and dielectric-dependent PBE0 edges for the vibrating glass. The channel is two mirrored halves, whose backs are capped with hydrogen and face each other across a gap.", "check_against_measurements": {"summary": "Barriers for holes were compared with 18 photoemission values from three groups, mostly of simple oxides on GaN. A change of insulator within one group's values was 0.63 eV off, against 1.03 eV for predicting no change, but among the metal oxides alone it was hardly better than predicting no change. Barriers for electrons failed the same check (1.6 eV off, no better than no change), and oxynitrides, the interface's own dipole and the other properties are unchecked.", "properties": {"barrier for holes": {"bar": "missed, with an error in a change of 0.63 eV, where 0.5 was allowed and predicting no change gives 1.03", "least_change_taken_as_resolved": "0.65 eV"}}, "failed": {"barrier for electrons": "an error in a change of 1.63 eV, against a bar of 0.50 and 1.60 for predicting no change"}}, "known_limit": "Against 12 measured cases on GaN and SiC, ten of this method's conduction edges were within about 0.8 eV, as often high as low. MgO's was about 3 eV too low, and that of an oxide of Al and Ti 1.5 eV too high. So a change in the barrier for electrons between insulators was no better than predicting none. Where our DFT code holds a lanthanide's 4f shell in the core, it uses pslibrary's PAW files with an added f projector. That projector was set by agreement with VASP, so a repeat in VASP isn't wholly independent.", "caveats": ["The learned potential treated Dy as Y. DFT has Dy with its 4f shell in the core, so the edges leave out any 4f levels.", "By our own rule, a cell is partly crystallised if its cations' strongest Bragg peak is over half a perfect crystal's. Glassy ones have 0.15 to 0.4 of it, and some lie between.", "The hybrid's gaps of these glasses can miss those of real films by about 2 eV either way. Silica's is 9.9 eV against a measured 8.9 (Afanas'ev and Stesmans, 2000), and MgO's barriers on GaN are 2.3 eV for holes and 0.1 for electrons, against a measured 1.2 and 2.8 (Supardan and colleagues, 2019)."], "quench_ps": 13.8, "partly_crystallised": false, "strongest_bragg_peak_of_the_cations": 0.475, "barriers_ev": {"electrons": 1.004, "holes": 1.251}, "r2scan_gap_at_one_k_point_ev": 2.421, "largest_force_left_ev_angstrom": 0.122, "structure_from_learned_potential": {"lattice_angstrom": [[9.567, 5.524, 0.0], [-9.567, 5.524, 0.0], [0.0, 0.0, 45.74]], "sites_fractional": [["Ga", 0.001, 0.5004, 0.6138], ["Ga", 0.1694, 0.8359, 0.615], ["Ga", 0.0001, 0.9986, 0.6143], ["Ga", 0.1596, 0.3299, 0.6142], ["Ga", 0.3348, 0.6672, 0.6045], ["Ga", 0.3321, 0.1728, 0.6176], ["Ga", 0.5027, 0.5011, 0.6115], ["Ga", 0.6682, 0.8319, 0.6118], ["Ga", 0.4989, 0.004, 0.6136], ["Ga", 0.6674, 0.334, 0.6142], ["Ga", 0.8388, 0.6691, 0.6145], ["Ga", 0.831, 0.1651, 0.6149], ["N", 0.1675, 0.6682, 0.599], ["N", 0.3324, 0.0053, 0.6009], ["N", 0.1668, 0.1674, 0.6003], ["N", 0.3302, 0.4971, 0.599], ["N", 0.5008, 0.8365, 0.5987], ["N", 0.4995, 0.3319, 0.5998], ["N", 0.671, 0.667, 0.5986], ["N", 0.8343, 0.0011, 0.5996], ["N", 0.6673, 0.1671, 0.5994], ["N", 0.8347, 0.5011, 0.6], ["N", 0.0033, 0.8342, 0.5996], ["N", 0.9962, 0.3319, 0.5996], ["Ga", 0.1643, 0.667, 0.5558], ["Ga", 0.3328, 0.0014, 0.5578], ["Ga", 0.1673, 0.1662, 0.5575], ["Ga", 0.3325, 0.4972, 0.5556], ["Ga", 0.5023, 0.8362, 0.5555], ["Ga", 0.4996, 0.3315, 0.5572], ["Ga", 0.6681, 0.6667, 0.5564], ["Ga", 0.8347, 0.0013, 0.557], ["Ga", 0.6676, 0.1673, 0.557], ["Ga", 0.8329, 0.5001, 0.5572], ["Ga", 0.0001, 0.8335, 0.5571], ["Ga", 0.9991, 0.3327, 0.557], ["N", 0.0, 0.5, 0.5426], ["N", 0.1667, 0.8333, 0.5426], ["N", 0.0, 0.0, 0.5426], ["N", 0.1667, 0.3333, 0.5426], ["N", 0.3333, 0.6667, 0.5426], ["N", 0.3333, 0.1667, 0.5426], ["N", 0.5, 0.5, 0.5426], ["N", 0.6667, 0.8333, 0.5426], ["N", 0.5, 0.0, 0.5426], ["N", 0.6667, 0.3333, 0.5426], ["N", 0.8333, 0.6667, 0.5426], ["N", 0.8333, 0.1667, 0.5426], ["Ga", 0.0, 0.5, 0.4999], ["Ga", 0.1667, 0.8333, 0.4999], ["Ga", 0.0, 0.0, 0.4999], ["Ga", 0.1667, 0.3333, 0.4999], ["Ga", 0.3333, 0.6667, 0.4999], ["Ga", 0.3333, 0.1667, 0.4999], ["Ga", 0.5, 0.5, 0.4999], ["Ga", 0.6667, 0.8333, 0.4999], ["Ga", 0.5, 0.0, 0.4999], ["Ga", 0.6667, 0.3333, 0.4999], ["Ga", 0.8333, 0.6667, 0.4999], ["Ga", 0.8333, 0.1667, 0.4999], ["N", 0.1667, 0.6667, 0.4859], ["N", 0.3333, 1.0, 0.4859], ["N", 0.1667, 0.1667, 0.4859], ["N", 0.3333, 0.5, 0.4859], ["N", 0.5, 0.8333, 0.4859], ["N", 0.5, 0.3333, 0.4859], ["N", 0.6667, 0.6667, 0.4859], ["N", 0.8333, 1.0, 0.4859], ["N", 0.6667, 0.1667, 0.4859], ["N", 0.8333, 0.5, 0.4859], ["N", 0.0, 0.8333, 0.4859], ["N", 1.0, 0.3333, 0.4859], ["Ga", 0.1667, 0.6667, 0.4431], ["Ga", 0.3333, 1.0, 0.4431], ["Ga", 0.1667, 0.1667, 0.4431], ["Ga", 0.3333, 0.5, 0.4431], ["Ga", 0.5, 0.8333, 0.4431], ["Ga", 0.5, 0.3333, 0.4431], ["Ga", 0.6667, 0.6667, 0.4431], ["Ga", 0.8333, 1.0, 0.4431], ["Ga", 0.6667, 0.1667, 0.4431], ["Ga", 0.8333, 0.5, 0.4431], ["Ga", 0.0, 0.8333, 0.4431], ["Ga", 1.0, 0.3333, 0.4431], ["N", 0.0, 0.5, 0.4291], ["N", 0.1667, 0.8333, 0.4291], ["N", 0.0, 0.0, 0.4291], ["N", 0.1667, 0.3333, 0.4291], ["N", 0.3333, 0.6667, 0.4291], ["N", 0.3333, 0.1667, 0.4291], ["N", 0.5, 0.5, 0.4291], ["N", 0.6667, 0.8333, 0.4291], ["N", 0.5, 0.0, 0.4291], ["N", 0.6667, 0.3333, 0.4291], ["N", 0.8333, 0.6667, 0.4291], ["N", 0.8333, 0.1667, 0.4291], ["Ga", 0.0, 0.5, 0.3863], ["Ga", 0.1667, 0.8333, 0.3863], ["Ga", 0.0, 0.0, 0.3863], ["Ga", 0.1667, 0.3333, 0.3863], ["Ga", 0.3333, 0.6667, 0.3863], ["Ga", 0.3333, 0.1667, 0.3863], ["Ga", 0.5, 0.5, 0.3863], ["Ga", 0.6667, 0.8333, 0.3863], ["Ga", 0.5, 0.0, 0.3863], ["Ga", 0.6667, 0.3333, 0.3863], ["Ga", 0.8333, 0.6667, 0.3863], ["Ga", 0.8333, 0.1667, 0.3863], ["N", 0.1667, 0.6667, 0.3723], ["N", 0.3333, 1.0, 0.3723], ["N", 0.1667, 0.1667, 0.3723], ["N", 0.3333, 0.5, 0.3723], ["N", 0.5, 0.8333, 0.3723], ["N", 0.5, 0.3333, 0.3723], ["N", 0.6667, 0.6667, 0.3723], ["N", 0.8333, 1.0, 0.3723], ["N", 0.6667, 0.1667, 0.3723], ["N", 0.8333, 0.5, 0.3723], ["N", 0.0, 0.8333, 0.3723], ["N", 1.0, 0.3333, 0.3723], ["H", 0.3333, 1.0, 0.35], ["H", 0.1667, 0.1667, 0.35], ["H", 0.3333, 0.5, 0.35], ["H", 0.5, 0.8333, 0.35], ["H", 0.6667, 0.6667, 0.35], ["H", 0.6667, 0.1667, 0.35], ["H", 0.8333, 0.5, 0.35], ["H", 0.0, 0.8333, 0.35], ["H", 1.0, 0.3333, 0.35], ["Ga", 0.0012, 0.5042, 0.9997], ["Ga", 0.1774, 0.8374, 0.001], ["Ga", 0.9976, 0.992, 0.9997], ["Ga", 0.1675, 0.3295, 0.9991], ["Ga", 0.3298, 0.6635, 0.0017], ["Ga", 0.3308, 0.166, 0.0003], ["Ga", 0.5018, 0.5083, 0.9996], ["Ga", 0.6679, 0.8362, 0.9996], ["Ga", 0.5051, 0.9982, 0.998], ["Ga", 0.6622, 0.3283, 0.0004], ["Ga", 0.8346, 0.6626, 0.0012], ["Ga", 0.839, 0.1777, 0.0001], ["N", 0.1662, 0.6673, 0.0152], ["N", 0.3429, 0.0059, 0.014], ["N", 0.1629, 0.162, 0.0139], ["N", 0.3322, 0.4967, 0.0141], ["N", 0.4998, 0.8315, 0.0138], ["N", 0.4981, 0.3371, 0.0132], ["N", 0.6701, 0.671, 0.014], ["N", 0.8349, 0.0043, 0.0128], ["N", 0.6664, 0.1644, 0.0141], ["N", 0.8303, 0.494, 0.0144], ["N", 0.0038, 0.8297, 0.0144], ["N", 0.0066, 0.3393, 0.0139], ["Ga", 0.1662, 0.6665, 0.0572], ["Ga", 0.3354, 0.0011, 0.0566], ["Ga", 0.1661, 0.1662, 0.0566], ["Ga", 0.3331, 0.499, 0.0567], ["Ga", 0.5003, 0.8337, 0.0565], ["Ga", 0.4998, 0.3341, 0.0563], ["Ga", 0.6669, 0.6673, 0.0567], ["Ga", 0.8337, 0.0008, 0.0561], ["Ga", 0.6662, 0.1658, 0.0566], ["Ga", 0.8332, 0.4989, 0.0568], ["Ga", 0.0008, 0.8331, 0.0568], ["Ga", 0.0013, 0.3345, 0.0565], ["N", 0.0, 0.5, 0.0708], ["N", 0.1667, 0.8333, 0.0708], ["N", 0.0, 0.0, 0.0708], ["N", 0.1667, 0.3333, 0.0708], ["N", 0.3333, 0.6667, 0.0708], ["N", 0.3333, 0.1667, 0.0708], ["N", 0.5, 0.5, 0.0708], ["N", 0.6667, 0.8333, 0.0708], ["N", 0.5, 0.0, 0.0708], ["N", 0.6667, 0.3333, 0.0708], ["N", 0.8333, 0.6667, 0.0708], ["N", 0.8333, 0.1667, 0.0708], ["Ga", 0.0, 0.5, 0.1136], ["Ga", 0.1667, 0.8333, 0.1136], ["Ga", 0.0, 0.0, 0.1136], ["Ga", 0.1667, 0.3333, 0.1136], ["Ga", 0.3333, 0.6667, 0.1136], ["Ga", 0.3333, 0.1667, 0.1136], ["Ga", 0.5, 0.5, 0.1136], ["Ga", 0.6667, 0.8333, 0.1136], ["Ga", 0.5, 0.0, 0.1136], ["Ga", 0.6667, 0.3333, 0.1136], ["Ga", 0.8333, 0.6667, 0.1136], ["Ga", 0.8333, 0.1667, 0.1136], ["N", 0.1667, 0.6667, 0.1276], ["N", 0.3333, 1.0, 0.1276], ["N", 0.1667, 0.1667, 0.1276], ["N", 0.3333, 0.5, 0.1276], ["N", 0.5, 0.8333, 0.1276], ["N", 0.5, 0.3333, 0.1276], ["N", 0.6667, 0.6667, 0.1276], ["N", 0.8333, 1.0, 0.1276], ["N", 0.6667, 0.1667, 0.1276], ["N", 0.8333, 0.5, 0.1276], ["N", 0.0, 0.8333, 0.1276], ["N", 1.0, 0.3333, 0.1276], ["Ga", 0.1667, 0.6667, 0.1703], ["Ga", 0.3333, 1.0, 0.1703], ["Ga", 0.1667, 0.1667, 0.1703], ["Ga", 0.3333, 0.5, 0.1703], ["Ga", 0.5, 0.8333, 0.1703], ["Ga", 0.5, 0.3333, 0.1703], ["Ga", 0.6667, 0.6667, 0.1703], ["Ga", 0.8333, 1.0, 0.1703], ["Ga", 0.6667, 0.1667, 0.1703], ["Ga", 0.8333, 0.5, 0.1703], ["Ga", 0.0, 0.8333, 0.1703], ["Ga", 1.0, 0.3333, 0.1703], ["N", 0.0, 0.5, 0.1843], ["N", 0.1667, 0.8333, 0.1843], ["N", 0.0, 0.0, 0.1843], ["N", 0.1667, 0.3333, 0.1843], ["N", 0.3333, 0.6667, 0.1843], ["N", 0.3333, 0.1667, 0.1843], ["N", 0.5, 0.5, 0.1843], ["N", 0.6667, 0.8333, 0.1843], ["N", 0.5, 0.0, 0.1843], ["N", 0.6667, 0.3333, 0.1843], ["N", 0.8333, 0.6667, 0.1843], ["N", 0.8333, 0.1667, 0.1843], ["Ga", 0.0, 0.5, 0.2271], ["Ga", 0.1667, 0.8333, 0.2271], ["Ga", 0.0, 0.0, 0.2271], ["Ga", 0.1667, 0.3333, 0.2271], ["Ga", 0.3333, 0.6667, 0.2271], ["Ga", 0.3333, 0.1667, 0.2271], ["Ga", 0.5, 0.5, 0.2271], ["Ga", 0.6667, 0.8333, 0.2271], ["Ga", 0.5, 0.0, 0.2271], ["Ga", 0.6667, 0.3333, 0.2271], ["Ga", 0.8333, 0.6667, 0.2271], ["Ga", 0.8333, 0.1667, 0.2271], ["N", 0.1667, 0.6667, 0.2411], ["N", 0.3333, 1.0, 0.2411], ["N", 0.1667, 0.1667, 0.2411], ["N", 0.3333, 0.5, 0.2411], ["N", 0.5, 0.8333, 0.2411], ["N", 0.5, 0.3333, 0.2411], ["N", 0.6667, 0.6667, 0.2411], ["N", 0.8333, 1.0, 0.2411], ["N", 0.6667, 0.1667, 0.2411], ["N", 0.8333, 0.5, 0.2411], ["N", 0.0, 0.8333, 0.2411], ["N", 1.0, 0.3333, 0.2411], ["H", 0.3333, 1.0, 0.2634], ["H", 0.1667, 0.1667, 0.2634], ["H", 0.3333, 0.5, 0.2634], ["H", 0.5, 0.8333, 0.2634], ["H", 0.6667, 0.6667, 0.2634], ["H", 0.6667, 0.1667, 0.2634], ["H", 0.8333, 0.5, 0.2634], ["H", 0.0, 0.8333, 0.2634], ["H", 1.0, 0.3333, 0.2634], ["Dy", 0.5001, 0.1721, 0.6812], ["O", 0.0959, 0.5425, 0.776], ["O", 0.3117, 0.646, 0.9621], ["O", 0.6224, 0.8026, 0.8974], ["O", 0.755, 0.9994, 0.7632], ["O", 0.5122, 0.535, 0.9584], ["O", 0.1659, 0.9768, 0.9102], ["Dy", 0.6717, 0.5601, 0.8079], ["Dy", 0.4736, 0.655, 0.7344], ["Dy", 0.0257, 0.6653, 0.7479], ["Dy", 0.832, 0.8946, 0.8716], ["O", 0.7796, 0.0384, 0.8452], ["Dy", 0.6669, 0.6588, 0.6771], ["O", 0.4084, 0.2149, 0.9001], ["O", 0.9703, 0.962, 0.7815], ["O", 0.6835, 0.4693, 0.9072], ["O", 0.1707, 0.8171, 0.6546], ["Dy", 0.3564, 0.9296, 0.7445], ["O", 0.6769, 0.3128, 0.7151], ["Dy", 0.0292, 0.7771, 0.9366], ["Dy", 0.2326, 0.7012, 0.874], ["O", 0.7051, 0.7031, 0.8453], ["O", 0.5281, 0.0201, 0.712], ["O", 0.6713, 0.3227, 0.6544], ["Dy", 0.2156, 0.3207, 0.8242], ["O", 0.8321, 0.649, 0.9612], ["O", 0.9985, 0.9852, 0.7162], ["Dy", 0.663, 0.4762, 0.7395], ["O", 0.5038, 0.0078, 0.6537], ["O", 0.0027, 0.5226, 0.9594], ["O", 0.0194, 0.8815, 0.8533], ["O", 0.1642, 0.3143, 0.958], ["O", 0.8486, 0.6801, 0.655], ["O", 0.0189, 0.5106, 0.715], ["O", 0.1436, 0.2135, 0.8689], ["O", 0.1926, 0.8319, 0.7792], ["O", 0.9123, 0.0652, 0.9067], ["Dy", 0.4934, 0.3532, 0.9382], ["Dy", 0.8117, 0.8492, 0.7466], ["Dy", 0.234, 0.0793, 0.8659], ["O", 0.3409, 0.1252, 0.7508], ["O", 0.8724, 0.2062, 0.7132], ["Dy", 0.3666, 0.0252, 0.9322], ["O", 0.8896, 0.6414, 0.7885], ["Dy", 0.0027, 0.1488, 0.6835], ["O", 0.3415, 0.1984, 0.6586], ["O", 0.6558, 0.8089, 0.7105], ["O", 0.0049, 0.319, 0.8305], ["O", 0.3795, 0.7465, 0.7589], ["Dy", 0.8856, 0.1108, 0.799], ["Dy", 0.3311, 0.3965, 0.6814], ["O", 0.6073, 0.371, 0.7822], ["Dy", 0.741, 0.0489, 0.9336], ["Dy", 0.9408, 0.2297, 0.8737], ["O", 0.8599, 0.2835, 0.7771], ["Dy", 0.5811, 0.334, 0.8675], ["O", 0.0921, 0.6643, 0.836], ["O", 0.3205, 0.1683, 0.9595], ["O", 0.3179, 0.5435, 0.8244], ["O", 0.9877, 0.959, 0.9601], ["Dy", 0.149, 0.1227, 0.7505], ["O", 0.2175, 0.8595, 0.9616], ["O", 0.845, 0.2201, 0.9606], ["Dy", 0.2854, 0.7026, 0.8011], ["O", 0.1093, 0.2568, 0.7802], ["Dy", 0.645, 0.9674, 0.6797], ["O", 0.6347, 0.3066, 0.9602], ["Dy", 0.1827, 0.6544, 0.6827], ["O", 0.8487, 0.6766, 0.721], ["O", 0.4765, 0.1264, 0.8457], ["O", 0.019, 0.5054, 0.6536], ["Dy", 0.8206, 0.3884, 0.9314], ["O", 0.2307, 0.1095, 0.8166], ["Dy", 0.1536, 0.4799, 0.9354], ["O", 0.7033, 0.165, 0.8974], ["O", 0.6314, 0.6442, 0.7662], ["O", 0.8259, 0.1552, 0.6562], ["O", 0.1463, 0.32, 0.6542], ["O", 0.9856, 0.3865, 0.9045], ["Dy", 0.0211, 0.8414, 0.6828], ["O", 0.6532, 0.8183, 0.6513], ["Dy", 0.4569, 0.7759, 0.9311], ["Dy", 0.8514, 0.3584, 0.6825], ["O", 0.4734, 0.4191, 0.8415], ["O", 0.52, 0.984, 0.9567], ["O", 0.518, 0.4917, 0.7115], ["O", 0.1682, 0.2846, 0.7178], ["O", 0.3226, 0.5942, 0.8986], ["Dy", 0.4418, 0.1696, 0.7967], ["O", 0.4996, 0.5102, 0.6509], ["O", 0.3377, 0.5992, 0.6951], ["O", 1.0, 0.9908, 0.6544], ["O", 0.1689, 0.807, 0.7143], ["O", 0.8694, 0.7667, 0.9033], ["Dy", 0.9335, 0.4577, 0.8102], ["O", 0.3943, 0.8916, 0.8987], ["O", 0.4243, 0.7972, 0.8438], ["O", 0.5174, 0.046, 0.7786], ["Dy", 0.6905, 0.1463, 0.7472], ["Dy", 0.566, 0.0027, 0.8624], ["Dy", 0.4818, 0.6295, 0.8584], ["O", 0.0539, 0.6588, 0.901], ["Dy", 0.0463, 0.3645, 0.7455], ["O", 0.7756, 0.4639, 0.8416], ["Dy", 0.7022, 0.6919, 0.9337], ["Dy", 0.9095, 0.6531, 0.8686], ["O", 0.6631, 0.8411, 0.9584], ["Dy", 0.0575, 0.8625, 0.8074], ["Dy", 0.1101, 0.1224, 0.9315]]}, "structure_after_r2scan": {"lattice_angstrom": [[9.567, 5.524, 0.0], [-9.567, 5.524, 0.0], [0.0, 0.0, 45.74]], "sites_fractional": [["Ga", 0.9997, 0.4986, 0.614], ["Ga", 0.1682, 0.8337, 0.6152], ["Ga", 1.0, 0.9972, 0.6144], ["Ga", 0.1589, 0.328, 0.6142], ["Ga", 0.3344, 0.6656, 0.605], ["Ga", 0.3315, 0.1709, 0.6174], ["Ga", 0.5016, 0.4994, 0.6117], ["Ga", 0.6676, 0.8311, 0.6121], ["Ga", 0.4988, 0.0024, 0.6137], ["Ga", 0.6665, 0.3319, 0.6142], ["Ga", 0.8368, 0.6674, 0.6145], ["Ga", 0.8307, 0.1637, 0.6149], ["N", 0.1667, 0.6662, 0.5992], ["N", 0.332, 0.0034, 0.6009], ["N", 0.1664, 0.1658, 0.6002], ["N", 0.3294, 0.4952, 0.5991], ["N", 0.5005, 0.8351, 0.5988], ["N", 0.4992, 0.3307, 0.5998], ["N", 0.6695, 0.6659, 0.5987], ["N", 0.8343, 0.0, 0.5997], ["N", 0.6672, 0.1657, 0.5994], ["N", 0.8337, 0.4997, 0.6001], ["N", 0.0023, 0.8325, 0.5996], ["N", 0.9958, 0.3307, 0.5996], ["Ga", 0.1643, 0.6669, 0.5561], ["Ga", 0.3328, 0.0013, 0.5579], ["Ga", 0.1672, 0.166, 0.5576], ["Ga", 0.3324, 0.497, 0.5558], ["Ga", 0.5021, 0.8361, 0.5558], ["Ga", 0.4996, 0.3314, 0.5573], ["Ga", 0.668, 0.6667, 0.5565], ["Ga", 0.8346, 0.0012, 0.5571], ["Ga", 0.6675, 0.1671, 0.5571], ["Ga", 0.8328, 0.5, 0.5573], ["Ga", 0.0, 0.8333, 0.5573], ["Ga", 0.999, 0.3325, 0.5572], ["N", 0.0, 0.5, 0.5426], ["N", 0.1667, 0.8333, 0.5426], ["N", 0.0, 0.0, 0.5426], ["N", 0.1667, 0.3333, 0.5426], ["N", 0.3333, 0.6667, 0.5426], ["N", 0.3333, 0.1667, 0.5426], ["N", 0.5, 0.5, 0.5426], ["N", 0.6667, 0.8333, 0.5426], ["N", 0.5, 0.0, 0.5426], ["N", 0.6667, 0.3333, 0.5426], ["N", 0.8333, 0.6667, 0.5426], ["N", 0.8333, 0.1667, 0.5426], ["Ga", 0.0, 0.5, 0.4999], ["Ga", 0.1667, 0.8333, 0.4999], ["Ga", 0.0, 0.0, 0.4999], ["Ga", 0.1667, 0.3333, 0.4999], ["Ga", 0.3333, 0.6667, 0.4999], ["Ga", 0.3333, 0.1667, 0.4999], ["Ga", 0.5, 0.5, 0.4999], ["Ga", 0.6667, 0.8333, 0.4999], ["Ga", 0.5, 0.0, 0.4999], ["Ga", 0.6667, 0.3333, 0.4999], ["Ga", 0.8333, 0.6667, 0.4999], ["Ga", 0.8333, 0.1667, 0.4999], ["N", 0.1667, 0.6667, 0.4859], ["N", 0.3333, 1.0, 0.4859], ["N", 0.1667, 0.1667, 0.4859], ["N", 0.3333, 0.5, 0.4859], ["N", 0.5, 0.8333, 0.4859], ["N", 0.5, 0.3333, 0.4859], ["N", 0.6667, 0.6667, 0.4859], ["N", 0.8333, 1.0, 0.4859], ["N", 0.6667, 0.1667, 0.4859], ["N", 0.8333, 0.5, 0.4859], ["N", 0.0, 0.8333, 0.4859], ["N", 1.0, 0.3333, 0.4859], ["Ga", 0.1667, 0.6667, 0.4431], ["Ga", 0.3333, 1.0, 0.4431], ["Ga", 0.1667, 0.1667, 0.4431], ["Ga", 0.3333, 0.5, 0.4431], ["Ga", 0.5, 0.8333, 0.4431], ["Ga", 0.5, 0.3333, 0.4431], ["Ga", 0.6667, 0.6667, 0.4431], ["Ga", 0.8333, 1.0, 0.4431], ["Ga", 0.6667, 0.1667, 0.4431], ["Ga", 0.8333, 0.5, 0.4431], ["Ga", 0.0, 0.8333, 0.4431], ["Ga", 1.0, 0.3333, 0.4431], ["N", 0.0, 0.5, 0.4291], ["N", 0.1667, 0.8333, 0.4291], ["N", 0.0, 0.0, 0.4291], ["N", 0.1667, 0.3333, 0.4291], ["N", 0.3333, 0.6667, 0.4291], ["N", 0.3333, 0.1667, 0.4291], ["N", 0.5, 0.5, 0.4291], ["N", 0.6667, 0.8333, 0.4291], ["N", 0.5, 0.0, 0.4291], ["N", 0.6667, 0.3333, 0.4291], ["N", 0.8333, 0.6667, 0.4291], ["N", 0.8333, 0.1667, 0.4291], ["Ga", 0.0, 0.5, 0.3863], ["Ga", 0.1667, 0.8333, 0.3863], ["Ga", 0.0, 0.0, 0.3863], ["Ga", 0.1667, 0.3333, 0.3863], ["Ga", 0.3333, 0.6667, 0.3863], ["Ga", 0.3333, 0.1667, 0.3863], ["Ga", 0.5, 0.5, 0.3863], ["Ga", 0.6667, 0.8333, 0.3863], ["Ga", 0.5, 0.0, 0.3863], ["Ga", 0.6667, 0.3333, 0.3863], ["Ga", 0.8333, 0.6667, 0.3863], ["Ga", 0.8333, 0.1667, 0.3863], ["N", 0.1667, 0.6667, 0.3723], ["N", 0.3333, 1.0, 0.3723], ["N", 0.1667, 0.1667, 0.3723], ["N", 0.3333, 0.5, 0.3723], ["N", 0.5, 0.8333, 0.3723], ["N", 0.5, 0.3333, 0.3723], ["N", 0.6667, 0.6667, 0.3723], ["N", 0.8333, 1.0, 0.3723], ["N", 0.6667, 0.1667, 0.3723], ["N", 0.8333, 0.5, 0.3723], ["N", 0.0, 0.8333, 0.3723], ["N", 1.0, 0.3333, 0.3723], ["H", 0.3333, 1.0, 0.35], ["H", 0.1667, 0.1667, 0.35], ["H", 0.3333, 0.5, 0.35], ["H", 0.5, 0.8333, 0.35], ["H", 0.6667, 0.6667, 0.35], ["H", 0.6667, 0.1667, 0.35], ["H", 0.8333, 0.5, 0.35], ["H", 0.0, 0.8333, 0.35], ["H", 1.0, 0.3333, 0.35], ["Ga", 0.0012, 0.5053, 0.9998], ["Ga", 0.1762, 0.838, 0.0005], ["Ga", 0.997, 0.9931, 0.9995], ["Ga", 0.1671, 0.3299, 0.9992], ["Ga", 0.3294, 0.6643, 0.0014], ["Ga", 0.3302, 0.167, 0.0002], ["Ga", 0.5005, 0.5087, 0.9995], ["Ga", 0.6668, 0.8381, 0.9994], ["Ga", 0.5037, 0.9994, 0.9978], ["Ga", 0.6628, 0.3298, 0.0002], ["Ga", 0.8331, 0.6635, 0.001], ["Ga", 0.8388, 0.1791, 0.9997], ["N", 0.1664, 0.6688, 0.015], ["N", 0.3417, 0.0064, 0.0138], ["N", 0.1625, 0.1625, 0.0139], ["N", 0.3317, 0.4976, 0.0141], ["N", 0.4988, 0.8329, 0.0136], ["N", 0.4983, 0.338, 0.013], ["N", 0.669, 0.6725, 0.0137], ["N", 0.8345, 0.0056, 0.0126], ["N", 0.6662, 0.1655, 0.0138], ["N", 0.8304, 0.4957, 0.0142], ["N", 0.0029, 0.8303, 0.014], ["N", 0.0063, 0.3403, 0.0138], ["Ga", 0.1662, 0.6668, 0.0571], ["Ga", 0.3352, 0.0011, 0.0565], ["Ga", 0.1659, 0.1662, 0.0565], ["Ga", 0.3329, 0.4992, 0.0567], ["Ga", 0.5, 0.8339, 0.0565], ["Ga", 0.4997, 0.3342, 0.0562], ["Ga", 0.6668, 0.6676, 0.0566], ["Ga", 0.8336, 0.001, 0.056], ["Ga", 0.6661, 0.1659, 0.0564], ["Ga", 0.8331, 0.4992, 0.0568], ["Ga", 0.0008, 0.833, 0.0566], ["Ga", 0.0012, 0.3346, 0.0565], ["N", 0.0, 0.5, 0.0708], ["N", 0.1667, 0.8333, 0.0708], ["N", 0.0, 0.0, 0.0708], ["N", 0.1667, 0.3333, 0.0708], ["N", 0.3333, 0.6667, 0.0708], ["N", 0.3333, 0.1667, 0.0708], ["N", 0.5, 0.5, 0.0708], ["N", 0.6667, 0.8333, 0.0708], ["N", 0.5, 0.0, 0.0708], ["N", 0.6667, 0.3333, 0.0708], ["N", 0.8333, 0.6667, 0.0708], ["N", 0.8333, 0.1667, 0.0708], ["Ga", 0.0, 0.5, 0.1136], ["Ga", 0.1667, 0.8333, 0.1136], ["Ga", 0.0, 0.0, 0.1136], ["Ga", 0.1667, 0.3333, 0.1136], ["Ga", 0.3333, 0.6667, 0.1136], ["Ga", 0.3333, 0.1667, 0.1136], ["Ga", 0.5, 0.5, 0.1136], ["Ga", 0.6667, 0.8333, 0.1136], ["Ga", 0.5, 0.0, 0.1136], ["Ga", 0.6667, 0.3333, 0.1136], ["Ga", 0.8333, 0.6667, 0.1136], ["Ga", 0.8333, 0.1667, 0.1136], ["N", 0.1667, 0.6667, 0.1276], ["N", 0.3333, 1.0, 0.1276], ["N", 0.1667, 0.1667, 0.1276], ["N", 0.3333, 0.5, 0.1276], ["N", 0.5, 0.8333, 0.1276], ["N", 0.5, 0.3333, 0.1276], ["N", 0.6667, 0.6667, 0.1276], ["N", 0.8333, 1.0, 0.1276], ["N", 0.6667, 0.1667, 0.1276], ["N", 0.8333, 0.5, 0.1276], ["N", 0.0, 0.8333, 0.1276], ["N", 1.0, 0.3333, 0.1276], ["Ga", 0.1667, 0.6667, 0.1703], ["Ga", 0.3333, 1.0, 0.1703], ["Ga", 0.1667, 0.1667, 0.1703], ["Ga", 0.3333, 0.5, 0.1703], ["Ga", 0.5, 0.8333, 0.1703], ["Ga", 0.5, 0.3333, 0.1703], ["Ga", 0.6667, 0.6667, 0.1703], ["Ga", 0.8333, 1.0, 0.1703], ["Ga", 0.6667, 0.1667, 0.1703], ["Ga", 0.8333, 0.5, 0.1703], ["Ga", 0.0, 0.8333, 0.1703], ["Ga", 1.0, 0.3333, 0.1703], ["N", 0.0, 0.5, 0.1843], ["N", 0.1667, 0.8333, 0.1843], ["N", 0.0, 0.0, 0.1843], ["N", 0.1667, 0.3333, 0.1843], ["N", 0.3333, 0.6667, 0.1843], ["N", 0.3333, 0.1667, 0.1843], ["N", 0.5, 0.5, 0.1843], ["N", 0.6667, 0.8333, 0.1843], ["N", 0.5, 0.0, 0.1843], ["N", 0.6667, 0.3333, 0.1843], ["N", 0.8333, 0.6667, 0.1843], ["N", 0.8333, 0.1667, 0.1843], ["Ga", 0.0, 0.5, 0.2271], ["Ga", 0.1667, 0.8333, 0.2271], ["Ga", 0.0, 0.0, 0.2271], ["Ga", 0.1667, 0.3333, 0.2271], ["Ga", 0.3333, 0.6667, 0.2271], ["Ga", 0.3333, 0.1667, 0.2271], ["Ga", 0.5, 0.5, 0.2271], ["Ga", 0.6667, 0.8333, 0.2271], ["Ga", 0.5, 0.0, 0.2271], ["Ga", 0.6667, 0.3333, 0.2271], ["Ga", 0.8333, 0.6667, 0.2271], ["Ga", 0.8333, 0.1667, 0.2271], ["N", 0.1667, 0.6667, 0.2411], ["N", 0.3333, 1.0, 0.2411], ["N", 0.1667, 0.1667, 0.2411], ["N", 0.3333, 0.5, 0.2411], ["N", 0.5, 0.8333, 0.2411], ["N", 0.5, 0.3333, 0.2411], ["N", 0.6667, 0.6667, 0.2411], ["N", 0.8333, 1.0, 0.2411], ["N", 0.6667, 0.1667, 0.2411], ["N", 0.8333, 0.5, 0.2411], ["N", 0.0, 0.8333, 0.2411], ["N", 1.0, 0.3333, 0.2411], ["H", 0.3333, 1.0, 0.2634], ["H", 0.1667, 0.1667, 0.2634], ["H", 0.3333, 0.5, 0.2634], ["H", 0.5, 0.8333, 0.2634], ["H", 0.6667, 0.6667, 0.2634], ["H", 0.6667, 0.1667, 0.2634], ["H", 0.8333, 0.5, 0.2634], ["H", 0.0, 0.8333, 0.2634], ["H", 1.0, 0.3333, 0.2634], ["Dy", 0.4977, 0.1689, 0.6811], ["O", 0.0867, 0.539, 0.7761], ["O", 0.3108, 0.6452, 0.9618], ["O", 0.6151, 0.8036, 0.8968], ["O", 0.7489, 0.9966, 0.7629], ["O", 0.5089, 0.5323, 0.9584], ["O", 0.1586, 0.9769, 0.9098], ["Dy", 0.663, 0.5578, 0.8076], ["Dy", 0.467, 0.6515, 0.7343], ["Dy", 0.0186, 0.662, 0.748], ["Dy", 0.8227, 0.8931, 0.8712], ["O", 0.7708, 0.037, 0.8444], ["Dy", 0.6615, 0.657, 0.6774], ["O", 0.4011, 0.2145, 0.8999], ["O", 0.9625, 0.9595, 0.7814], ["O", 0.681, 0.4682, 0.9061], ["O", 0.1661, 0.8124, 0.6547], ["Dy", 0.3486, 0.925, 0.7441], ["O", 0.6715, 0.309, 0.7152], ["Dy", 0.0225, 0.78, 0.9363], ["Dy", 0.2211, 0.6991, 0.8747], ["O", 0.6949, 0.6977, 0.8458], ["O", 0.5221, 0.0159, 0.7121], ["O", 0.6686, 0.3187, 0.6543], ["Dy", 0.2078, 0.318, 0.8241], ["O", 0.827, 0.6499, 0.9608], ["O", 0.9909, 0.9798, 0.7161], ["Dy", 0.6579, 0.4734, 0.7395], ["O", 0.505, 0.0073, 0.6536], ["O", 0.0038, 0.5236, 0.9594], ["O", 0.0104, 0.8784, 0.8533], ["O", 0.1622, 0.3132, 0.9583], ["O", 0.8424, 0.6784, 0.6548], ["O", 0.0125, 0.5066, 0.7151], ["O", 0.1316, 0.2075, 0.8681], ["O", 0.1837, 0.828, 0.7789], ["O", 0.9042, 0.0636, 0.9065], ["Dy", 0.4952, 0.3529, 0.9381], ["Dy", 0.8047, 0.8443, 0.7466], ["Dy", 0.2274, 0.0779, 0.8655], ["O", 0.3324, 0.1193, 0.7508], ["O", 0.8661, 0.2012, 0.7133], ["Dy", 0.3592, 0.025, 0.9318], ["O", 0.8795, 0.6401, 0.7879], ["Dy", 0.0, 0.1463, 0.6836], ["O", 0.3409, 0.1968, 0.6583], ["O", 0.6484, 0.8058, 0.7108], ["O", 0.0003, 0.3188, 0.8303], ["O", 0.3687, 0.7414, 0.7583], ["Dy", 0.88, 0.1078, 0.7987], ["Dy", 0.3281, 0.3912, 0.6817], ["O", 0.5942, 0.3671, 0.7823], ["Dy", 0.7344, 0.0529, 0.9332], ["Dy", 0.9311, 0.2264, 0.8734], ["O", 0.8545, 0.28, 0.7771], ["Dy", 0.5722, 0.3308, 0.8671], ["O", 0.0825, 0.6609, 0.8359], ["O", 0.3203, 0.1696, 0.9595], ["O", 0.3174, 0.5414, 0.822], ["O", 0.9868, 0.9606, 0.9598], ["Dy", 0.1404, 0.1174, 0.7505], ["O", 0.2128, 0.8585, 0.9609], ["O", 0.8464, 0.2221, 0.96], ["Dy", 0.2773, 0.6997, 0.801], ["O", 0.1026, 0.2532, 0.7801], ["Dy", 0.6462, 0.9694, 0.6802], ["O", 0.64, 0.3116, 0.96], ["Dy", 0.1763, 0.6491, 0.6832], ["O", 0.8412, 0.6721, 0.7205], ["O", 0.4648, 0.1212, 0.8456], ["O", 0.0137, 0.5021, 0.6538], ["Dy", 0.8252, 0.3989, 0.9307], ["O", 0.2202, 0.1035, 0.8161], ["Dy", 0.1521, 0.4775, 0.9356], ["O", 0.6976, 0.1643, 0.8962], ["O", 0.6246, 0.6408, 0.7657], ["O", 0.8254, 0.1549, 0.6562], ["O", 0.1443, 0.3163, 0.6541], ["O", 0.9854, 0.3861, 0.904], ["Dy", 0.0148, 0.8358, 0.6827], ["O", 0.6519, 0.8193, 0.6516], ["Dy", 0.4521, 0.7791, 0.9306], ["Dy", 0.8467, 0.3539, 0.6828], ["O", 0.4607, 0.4138, 0.8428], ["O", 0.5155, 0.9865, 0.9563], ["O", 0.5134, 0.4886, 0.7117], ["O", 0.1618, 0.279, 0.7179], ["O", 0.3163, 0.5951, 0.8985], ["Dy", 0.4318, 0.1639, 0.7963], ["O", 0.4957, 0.5091, 0.6509], ["O", 0.3311, 0.5915, 0.695], ["O", 0.9998, 0.9893, 0.6544], ["O", 0.161, 0.8014, 0.7143], ["O", 0.8609, 0.7671, 0.9032], ["Dy", 0.926, 0.4542, 0.8104], ["O", 0.3845, 0.89, 0.8983], ["O", 0.4115, 0.7911, 0.844], ["O", 0.5096, 0.0414, 0.7786], ["Dy", 0.6832, 0.1424, 0.7473], ["Dy", 0.5565, 0.9985, 0.862], ["Dy", 0.4708, 0.6258, 0.8581], ["O", 0.0379, 0.6528, 0.9012], ["Dy", 0.039, 0.3603, 0.7455], ["O", 0.7652, 0.4619, 0.8405], ["Dy", 0.695, 0.6934, 0.9338], ["Dy", 0.8961, 0.6503, 0.8685], ["O", 0.6591, 0.8441, 0.9581], ["Dy", 0.0488, 0.8596, 0.8074], ["Dy", 0.1035, 0.1235, 0.9308]]}, "definitions": "The barrier for holes is the channel's valence edge less the insulator's, and that for electrons is the insulator's conduction edge less the channel's. By our own rule, the glass's valence edge passes over one filled level for every 20 anions, which in oxides usually puts it 0.2 to 0.7 eV under the highest, and with nitrogen can put it further. Its conduction edge passes over up to as many empty levels that are spread over fewer than ten atoms.", "run_times": ["r²SCAN and HSE06 on the channel's crystal in our DFT code (4 atoms): 11 s on 16 vCPUs (Intel Xeon).", "melt, quench and vibrations of the glass with PET-MAD, 6 runs (95 atoms): 777 to 1,627 s each on 4 vCPUs (Intel Xeon).", "r²SCAN relaxation of the glass in our DFT code, 6 runs (95 atoms): 201 to 545 s each on 16 vCPUs (AMD EPYC, Intel Xeon).", "levels of the glass in our DFT code, once with HSE06 and twice with dielectric-dependent PBE0, 6 runs (95 atoms): 200 to 329 s each on 16 vCPUs (AMD EPYC).", "melt and quench of the insulator on the channel with PET-MAD, 10 runs (277 atoms): 1,134 to 7,802 s each on 16 vCPUs (AMD EPYC).", "r²SCAN relaxation of the stack in our DFT code, 10 runs (367 atoms): 356 to 1,634 s each on 16 vCPUs (AMD EPYC, Intel Xeon)."]}